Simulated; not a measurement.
{"series": "Hf(cyclo[CCHCHCHCH])Cl3* → HfCl3* + cyclo[CCHCHCHCH]*, on the clean faces of conductors", "what_changes": "the face", "about": "These values are gathered from the members' own records, and the series may have further members that aren't given here. A pair of members is compared in the methods that have both. The methods disagree on it if two put it in opposite orders, each by more than any stated margin, and it's otherwise too close to tell if one is within that margin. Signs are counted likewise. A percentage is null where the mean size is within the margin. Agreement between methods doesn't show that they're right.", "quantities": [{"quantity": "the reaction's energy, in eV", "methods_and_checks": ["Plane-wave PAW DFT. rev-vdW-DF2 made the structures and vibrations, from starts that learned potentials proposed, and r²SCAN+rVV10, optB88-vdW and RPBE are single points on those structures. optB88-vdW is close kin to rev-vdW-DF2, so their agreement shows little, and RPBE has no dispersion, so it binds large fragments too weakly. A star marks what is adsorbed. Each fragment is alone in its cell on a clean face, where a film that grows is crowded and rough. Energies are electronic, with no zero-point energy unless they say so. Against 9 binding energies of H, O and small molecules on Ru, Rh and Ir, derived from measurements, the mean absolute error was 0.33 eV (29% of the mean size) in rev-vdW-DF2, 0.49 (43%) in r²SCAN+rVV10, 0.33 (29%) in optB88-vdW and 0.29 (25%) in RPBE. In rev-vdW-DF2, all of them were too strong. RPBE's error is mostly that of NH₃ and two alkanes, which it binds too weakly or not at all. In rev-vdW-DF2, 7 differences between them of over 0.2 eV (0.61 on average) were 25% off, and 100% had the right sign. So rev-vdW-DF2 missed our pass mark (0.2 eV and 25%, with differences under 50% off and 85% right in sign). Trends between faces are barely tested. No measured case had a halogen, a precursor or a large ligand, or was on Mo or a compound. In all 26 whole reactions that were checked against tabulated enthalpies (of metal halides, carbonyls and RuO₄), all four methods put the way from the gaseous precursor to the film too far uphill, by a mean 1.6 to 1.9 eV a molecule (47% to 57% of the mean size). Their spread doesn't show this error, and how it's shared among the steps is unknown."], "members": [{"member": "HfN(100)", "rev-vdW-DF2": 1.5, "r²SCAN+rVV10": 1.35, "optB88-vdW": 1.47, "RPBE": 1.27}, {"member": "HfSi(210)", "note": "Hf(cyclo[CCHCHCHCH])Cl3* has a ring that lies on the slab, and holds its Hf by only one carbon, so it's well on the way to splitting.", "rev-vdW-DF2": -0.07, "r²SCAN+rVV10": -0.15, "optB88-vdW": -0.08, "RPBE": -0.49}], "agreement": {"margin": 0.05, "all methods but RPBE": {"on_each_member's_sign": {"agree": 2, "disagree": 0}, "on_each_pair's_order": {"agree": 1, "disagree": 0}}, "all methods": {"on_each_member's_sign": {"agree": 2, "disagree": 0}, "on_each_pair's_order": {"agree": 1, "disagree": 0}}, "r²SCAN+rVV10 against rev-vdW-DF2": {"on_each_member's_sign": {"agree": 2, "disagree": 0}, "on_each_pair's_order": {"agree": 1, "disagree": 0}, "mean_difference": -0.115, "mean_absolute_difference_as_percent_of_the_mean_size": 14.6, "mean_absolute_difference_in_changes_between_members_as_percent_of_their_mean_size": 4.5}, "optB88-vdW against rev-vdW-DF2": {"on_each_member's_sign": {"agree": 2, "disagree": 0}, "on_each_pair's_order": {"agree": 1, "disagree": 0}, "mean_difference": -0.02, "mean_absolute_difference_as_percent_of_the_mean_size": 2.5, "mean_absolute_difference_in_changes_between_members_as_percent_of_their_mean_size": 1.3}, "RPBE against rev-vdW-DF2": {"on_each_member's_sign": {"agree": 2, "disagree": 0}, "on_each_pair's_order": {"agree": 1, "disagree": 0}, "mean_difference": -0.325, "mean_absolute_difference_as_percent_of_the_mean_size": 41.4, "mean_absolute_difference_in_changes_between_members_as_percent_of_their_mean_size": 12.1}}}, {"quantity": "the barrier, as the rise from the reactants to the highest of them, the top and the products, in eV", "methods_and_checks": ["Plane-wave PAW DFT. rev-vdW-DF2 made the structures and vibrations, from starts that learned potentials proposed, and r²SCAN+rVV10, optB88-vdW and RPBE are single points on those structures. optB88-vdW is close kin to rev-vdW-DF2, so their agreement shows little, and RPBE has no dispersion, so it binds large fragments too weakly. A star marks what is adsorbed. Each fragment is alone in its cell on a clean face, where a film that grows is crowded and rough. Energies are electronic, with no zero-point energy unless they say so. Against 15 barriers of small molecules on Ru, Rh, Ir and NiAl, derived from measurements (three are those of functionals that match molecular beams, one of them RPBE), the mean absolute error was 0.41 eV (46% of the mean size) in rev-vdW-DF2, 0.50 (55%) in r²SCAN+rVV10, 0.35 (39%) in optB88-vdW and 0.16 (18%) in RPBE. On average rev-vdW-DF2 put the 7 from the gas 0.56 eV (77%) too low, the 5 splittings on the surface 0.29 eV (31%) too low and the 3 recombinations 0.28 eV (22%) too high. In rev-vdW-DF2, 29 differences between them of over 0.2 eV (0.87 on average) were 58% off, and 86% had the right sign. So rev-vdW-DF2 missed our pass mark (0.2 eV and 25%, with differences under 50% off and 85% right in sign). RPBE met it. Trends between faces are barely tested. No measured case had a halogen, a precursor or a large ligand, or was on Mo or a silicide. In all 26 whole reactions that were checked against tabulated enthalpies (of metal halides, carbonyls and RuO₄), all four methods put the way from the gaseous precursor to the film too far uphill, by a mean 1.6 to 1.9 eV a molecule (47% to 57% of the mean size). Their spread doesn't show this error, and how it's shared among the steps is unknown."], "members": [{"member": "HfN(100)", "optB88-vdW": 2.31, "RPBE": 2.17}, {"member": "HfSi(210)", "note": "Hf(cyclo[CCHCHCHCH])Cl3* has a ring that lies on the slab, and holds its Hf by only one carbon, so it's well on the way to splitting. On a rigid slab the saddle has no imaginary mode, so its lowest one is left out of the rates.", "rev-vdW-DF2": 0.32, "r²SCAN+rVV10": 0.34, "optB88-vdW": 0.28, "RPBE": 0.08}]}]}